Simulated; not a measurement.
{"formula": "Sc3CSb", "space_group": "Cmmm", "property": "electric field gradients and quadrupole couplings", "method": {"name": "r²SCAN", "program": "dft", "known_error": "In our tests on 74 crystals, 83 quadrupole couplings of various elements lay typically 10% from the measured ones, and within 25% four times in five, though small ones can be far off."}, "notes": ["The gradients are for atoms at rest. Vzz is the tensor's principal value of largest size. A coupling is the size of eQVzz/h, for the isotope's tabulated quadrupole moment Q (Stone, IAEA, INDC(NDS)-0833, 2021). A site's number counts its element's sites in the structure's order.", "Spin–orbit coupling is left out, which can move the gradients at and beside Sb. In our tests it moved some heavy elements' by next to nothing, and Bi's in Bi₂Se₃ by over half."], "caution": "Some of these results are doubtful; see the notes after them.", "values": {"sites": {"Sc1": {"Vzz_1e21_V_per_m2": -11.5, "asymmetry": 0.05, "isotope": "45Sc", "quadrupole_coupling_size_MHz": 61.2, "highest_NQR_line_MHz": 13.1}, "Sc2": {"Vzz_1e21_V_per_m2": 3.6, "asymmetry": 0.62, "isotope": "45Sc", "quadrupole_coupling_size_MHz": 19.1, "highest_NQR_line_MHz": 3.93}, "Sc3": {"Vzz_1e21_V_per_m2": -11.4, "asymmetry": 0.47, "isotope": "45Sc", "quadrupole_coupling_size_MHz": 60.6, "highest_NQR_line_MHz": 12.7}, "C": {"Vzz_1e21_V_per_m2": -0.43, "asymmetry": 0.23}, "Sb": {"Vzz_1e21_V_per_m2": 2.16, "asymmetry": 0.59, "Vzz_axis": "along c", "isotope": "121Sb", "quadrupole_coupling_size_MHz": 28.4, "highest_NQR_line_MHz": 8.03}}}, "structure": {"cell": {"a": 6.307, "b": 13.434, "c": 4.46}, "sites": [["Sc", "4e", 0.25, 0.25, 0], ["Sc", "4g", 0.2367, 0, 0], ["Sc", "4j", 0, 0.1298, 0.5], ["C", "4i", 0, 0.1283, 0], ["Sb", "4j", 0, 0.3634, 0.5]], "relaxed_in": "r²SCAN", "starting_structure": "a calculated one from the Alexandria database"}, "ground_state": {"method": "r²SCAN", "program": "dft", "energy_above_hull_meV_per_atom": 17, "magnetic_order": "none"}, "notes_on_the_results": {"notes": ["By Löwdin's projections, Sb's p orbital along the axis of Vzz holds 1.36 electrons, and the two across it 1.35 each on average. These counts move charge from anions to cations, so they compare only between sites with like neighbours, and to about 0.03 electron. In our tests an imbalance of under 0.2 electron followed the gradient poorly.", "At Sc1, Sc2, Sc3 and C, a coarser mesh of k-points may change the gradient by up to a quarter, or by 0.04 × 10²¹ V/m² where it is small.", "The remaining notes are on the crystal's structure and ground state.", "The crystal lies 17 meV per atom above another structure of this formula, one from OQMD in space group Pm-3m."]}, "run_times": {"this_property": ["r²SCAN single point with electric field gradients, 2 runs (10 atoms): 14 s (960 k-points) and 29 s (1,944 k-points) on 16 vCPUs.", "r²SCAN single point (10 atoms, 448 k-points): 45 s on 4 vCPUs (Intel Xeon).", "Together these used 14 vCPU-minutes."]}}